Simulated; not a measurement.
{"subject": "A step of wet etching: the Si–Ge bond of SiH₂(OH)–Ge(SiH₃)₃, attacked in water by H₂O₂, as an oxidant, with 3 further water molecules", "context": "The cluster is a free molecule that stands for one site of SiGe, with no lattice to hold it. The etchant is met in peroxide baths. Clusters and etchants are crossed systematically, so this needn't be a workable etch, and one step's rate isn't a film's etch rate.", "cluster_smiles": "O[SiH2:1][Ge:2]([SiH3])([SiH3])[SiH3]", "etchant_smiles": "[OH:3][OH:4]", "numbered_atoms": "1 is the centre, 2 leaves it, and 3 or an atom like it attacks, and parts from 4. Protons on N, O, S and halogens are free to move, so the names are of the starting forms.", "total_charge": 0, "method": {"search": "A learned potential (OrbMol-v2), with a correction for the solvent that we fitted to DFT, searched at random for the complexes, intermediates and saddles, with protons passing directly or by way of the other molecules. It kept only paths on which the named etchant breaks the named bond, though a water may bind the centre too, and which leave the cluster's other bonds whole. So an attack by another of the molecules, on another bond or on a capping group may be faster. Most of that search ran on a quicker network that we taught to copy the potential, which then refined the lowest. All structures are closed shells, so no path by way of radicals, or of the solid's own electrons and holes, was searched.", "structures_and_vibrations": "B3LYP-D4 in PySCF, in a C-PCM continuum of water with SMD's radii (but at least 2 Å for metals), then converged the lowest candidates, followed each saddle downhill to both its ends by relaxations in short steps, and gave the vibrations, by differences of its forces. Its basis is def2-SVP on H to F, and def2-TZVP on heavier atoms without the main groups' f functions, with diffuse functions on N, chalcogens and halogens. Every structure, vibration and energy here is from DFT or beyond. ", "energies": "Final energies are single points by PySCF, in the def2-TZVPD basis with density fitting, in SMD's continuum of water at 25 °C, with SMD18's radii for Br and I and at least 2 Å for each metal. Elements past Kr have def2's scalar-relativistic core potentials, and there is no other relativity, no spin–orbit coupling and no counterpoise correction. The second continuum is C-PCM, with 1.2 times the van der Waals radii (1.32 Å for H, and at least 2.4 Å for metals) and no surface tensions. The values in a vacuum are on the same structures. There most ions with two or more negative charges don't bind their last electrons, which only the basis holds in. CCSD(T) is a composite estimate of its basis limit in a vacuum, with ωB97M-V's solvation energy added: Hartree–Fock in quadruple zeta, MP2's correlation extrapolated from triple and quadruple zeta (both by PySCF), and Psi4's DLPNO-CCSD(T) less its local MP2 in triple zeta, with its normal cut-offs, but for a tight one on pairs and looser ones on triples. The bases are jun-cc-pV(n+d)Z for H, B to F and Al to Cl, cc-pwCVnZ for the d block, and aug-cc-pwCVnZ less its highest diffuse shell for the heavier p block, with core potentials from Cu on. The d block's outer cores and the heavier p block's d shells are correlated, and other cores are frozen. On 14 small reactions of ours, the local approximation was 0.014 eV (0.6% of their mean size) from canonical CCSD(T) on average, and at most 0.04 eV (3%), and bound every complex a little too weakly.", "charges_and_bond_orders": "Charges, Wiberg's bond orders (both in intrinsic atomic orbitals) and frontier levels are ωB97M-V's in SMD. Atoms are numbered by their lines in that point's own structure, and angles are in degrees.", "free_energies": "A free energy adds to each method's energy the zero-point and thermal terms of a rigid rotor and harmonic oscillator, with Grimme's free-rotor entropy for soft modes, at 1 mol/L. Each state is the lowest arrangement that was found for it, with no symmetry number or entropy of conformers, so values are for one bond. Changes of conformer and of hydrogen bonds, the moves of protons away from an intermediate's centre or within the reactants' and products' complexes, and a metal's uptake of water are all taken to be fast.", "barriers_and_rates": "The barrier is the largest rise in free energy along the path, from the separate reactants, their complex, or any intermediate that is reached before that rise's top. B3LYP-D4, with estimated thermal terms, judges which minima off the path are so reached. But where such a minimum seemed deep enough to raise the barrier, and its way in lay within about 30 kJ/mol of that top, ωB97M-V at 25 °C settles it for all methods. Every method's barrier is along the path that is lowest by ωB97M-V, which needn't be its own lowest. Rates are Eyring's, with no tunnelling or recrossing. The continuum is that of pure water at 25 °C at every temperature, which is a rough stand-in for a hot or concentrated bath, and its own entropy is counted in the energy. Bringing molecules together costs a gas's entropy here, so a barrier from the separate reactants probably grows too fast with temperature, by roughly 15 kJ/mol in 100 K, and these rates give no reliable activation energy."}, "known_errors": "These calculations missed their check against measurements, in every method. On 31 measured rates of molecules in water, ωB97M-V's barriers are 13 kJ/mol (17%) off on average, which is over a hundredfold in rate. It orders 49 of 53 clearly different pairs of molecules' rates rightly, but its differences are about as far off as the measured ones are large. Against 19 etch rates of Si, Ge and their compounds, each taken as one site's barrier, it's 27 kJ/mol (30%) off, and orders only 16 of 21 clear pairs rightly, so it doesn't predict selectivities. Its 22 activation energies are 30 kJ/mol (51%) too low on average. No molecule tested an oxidation, fluoride's attack on Si, or any bond of Si or Ge but Si–O, and nothing tested HfO₂, ZrO₂, a low-k film or any III–V compound but AlN. For bonds of Ge, ωB97M-V rightly makes SiGe slower than Si in TMAH, but with a barrier 40 kJ/mol (46%) too high. That of Ge in H₂O₂ is 57 (83%) too high, which wrongly makes it slower than Si there, though it really etches far faster. In our oxidations by peroxides, ωB97M-V is on average 14 kJ/mol (about 12% of the barrier) above CCSD(T) at 100 highest saddles whose O–O is over 1.7 Å, by up to 49, but on average level with it at 292 shorter ones. So a barrier with a long O–O is probably too high, and its choice between two mechanisms with unlike O–O lengths is unreliable. The products' complex is the lowest oxidised form that was found, which may lie further steps beyond the last saddle. In our own tests, three new searches in place of the one, with an earlier and less thorough way of following them up, moved 102 barriers by 4 kJ/mol (6%) on average, 13 of them by over 10, and by at most 26. Converging and vibrating the structures again in a triple-zeta basis on every atom moved 21 smaller cases' barriers by 1.2 kJ/mol (1.4%) on average, and by at most 4. The forces leave out the grid's response. Adding it, on a finer grid, moved 34 structures' free energies by 0.3 kJ/mol on average (0.4% of a typical barrier), and by at most 3.", "separate_reactants": {"about": "The zero of every level is the cluster alone at 1 mol/L, and the etchant together with its waters at 1 mol/L, each in the continuum.", "cluster": {"centre": "Si2", "centre's_charge": 0.94, "centre's_neighbours": [{"atoms": "Si2–Ge3", "group": "Ge(Si)(Si)(Si), which leaves", "length_ang": 2.392, "bond_order": 0.93, "charge": -0.36}, {"atoms": "Si2–O1", "group": "OH", "length_ang": 1.667, "bond_order": 0.75, "charge": -0.91, "hydrogen_bonds_accepted": 0, "angle_from_the_leaving_atom": 112}, {"atoms": "Si2–H8", "group": "H", "length_ang": 1.482, "bond_order": 0.93, "charge": -0.15, "angle_from_the_leaving_atom": 111}, {"atoms": "Si2–H9", "group": "H", "length_ang": 1.488, "bond_order": 0.9, "charge": -0.17, "angle_from_the_leaving_atom": 110}], "highest_filled_eV": -9.314, "lowest_empty_eV": 0.685, "imaginary_modes_counted_as_real_per_cm": ["53i"]}, "etchant_with_its_waters": {"molecules": "H₂O₂ + 3 H₂O", "highest_filled_eV": -10.452}}, "mechanism": "oxidation in several steps", "lowest_path_found": [{"point": "the reactants' complex", "molecules": "GeSi₄H₁₂O + H₂O₂ + 3 H₂O", "free_energy_at_25_C_kJ_per_mol": {"ωB97M-V": 22.9, "PBE0-D3(BJ)": 17.5, "r²SCAN-D4": 17.3, "LC-ωPBE-D3(BJ)": 23.7, "ωB97M-V in C-PCM": 25.3}, "energy_without_thermal_terms_by_ωB97M-V_kJ_per_mol": -39.5, "centre": "Si2", "centre's_charge": 0.93, "centre's_neighbours": [{"atoms": "Si2–Ge3", "group": "Ge(Si)(Si)(Si), which leaves", "length_ang": 2.392, "bond_order": 0.93, "charge": -0.36}, {"atoms": "Si2–O1", "group": "OH", "length_ang": 1.661, "bond_order": 0.76, "charge": -0.89, "hydrogen_bonds_accepted": 1, "angle_from_the_leaving_atom": 112}, {"atoms": "Si2–H13", "group": "H", "length_ang": 1.488, "bond_order": 0.91, "charge": -0.17, "angle_from_the_leaving_atom": 110}, {"atoms": "Si2–H14", "group": "H", "length_ang": 1.483, "bond_order": 0.93, "charge": -0.15, "angle_from_the_leaving_atom": 110}]}, {"point": "saddle 1", "what": "Between the two ends of its descents, Si2–O7 forms and H24 moves from O7 to O10.", "unstable_mode_per_cm": "376i", "that_mode_mostly_changes": ["O7–H24", "O10–H24"], "free_energy_at_25_C_kJ_per_mol": {"ωB97M-V": 70.1, "PBE0-D3(BJ)": 67.5, "r²SCAN-D4": 55.0, "LC-ωPBE-D3(BJ)": 73.0, "ωB97M-V in C-PCM": 73.3}, "energy_without_thermal_terms_by_ωB97M-V_kJ_per_mol": 7.7, "note": "By ωB97M-V, with the thermal terms, it lies under a neighbouring minimum, and so is no barrier from that side.", "centre": "Si2", "centre's_charge": 0.96, "centre's_neighbours": [{"atoms": "Si2–Ge3", "group": "Ge(Si)(Si)(Si), which leaves", "length_ang": 2.418, "bond_order": 0.87, "charge": -0.34}, {"atoms": "Si2–O1", "group": "OH", "length_ang": 1.717, "bond_order": 0.66, "charge": -0.86, "hydrogen_bonds_accepted": 1, "angle_from_the_leaving_atom": 124}, {"atoms": "Si2–O7", "group": "O(O)", "length_ang": 1.98, "bond_order": 0.34, "charge": -0.47, "hydrogen_bonds_accepted": 1, "angle_from_the_leaving_atom": 85}, {"atoms": "Si2–H13", "group": "H", "length_ang": 1.531, "bond_order": 0.8, "charge": -0.26, "angle_from_the_leaving_atom": 93}, {"atoms": "Si2–H14", "group": "H", "length_ang": 1.489, "bond_order": 0.88, "charge": -0.19, "angle_from_the_leaving_atom": 117}], "other_changing_bonds": [{"atoms": "O7–H24", "length_ang": 1.286, "bond_order": 0.35}, {"atoms": "O10–H24", "length_ang": 1.145, "bond_order": 0.49}]}, {"point": "intermediate 1", "what": "an adduct", "molecules": "GeSi₄H₁₃O₃⁻ + H₃O⁺ + 2 H₂O", "free_energy_at_25_C_kJ_per_mol": {"ωB97M-V": 75.4, "PBE0-D3(BJ)": 72.3, "r²SCAN-D4": 59.2, "LC-ωPBE-D3(BJ)": 80.1, "ωB97M-V in C-PCM": 81.5}, "energy_without_thermal_terms_by_ωB97M-V_kJ_per_mol": 6.9, "centre": "Si2", "centre's_charge": 0.98, "centre's_neighbours": [{"atoms": "Si2–Ge3", "group": "Ge(Si)(Si)(Si), which leaves", "length_ang": 2.429, "bond_order": 0.84, "charge": -0.35}, {"atoms": "Si2–O1", "group": "OH", "length_ang": 1.725, "bond_order": 0.64, "charge": -0.87, "hydrogen_bonds_accepted": 1, "angle_from_the_leaving_atom": 126}, {"atoms": "Si2–O7", "group": "O(O)", "length_ang": 1.894, "bond_order": 0.4, "charge": -0.51, "hydrogen_bonds_accepted": 1, "angle_from_the_leaving_atom": 84}, {"atoms": "Si2–H13", "group": "H", "length_ang": 1.537, "bond_order": 0.79, "charge": -0.27, "angle_from_the_leaving_atom": 91}, {"atoms": "Si2–H14", "group": "H", "length_ang": 1.493, "bond_order": 0.87, "charge": -0.2, "angle_from_the_leaving_atom": 117}]}, {"point": "saddle 2", "what": "Between the two ends of its descents, H27 moves from O9 to O1 and H31 moves from O11 to O9.", "unstable_mode_per_cm": "407i", "that_mode_mostly_changes": ["O9–H31", "O11–H31"], "free_energy_at_25_C_kJ_per_mol": {"ωB97M-V": 69.9, "PBE0-D3(BJ)": 64.2, "r²SCAN-D4": 52.2, "LC-ωPBE-D3(BJ)": 70.8, "ωB97M-V in C-PCM": 80.9}, "energy_without_thermal_terms_by_ωB97M-V_kJ_per_mol": 10.1, "note": "By ωB97M-V, with the thermal terms, it lies under a neighbouring minimum, and so is no barrier from that side.", "centre": "Si2", "centre's_charge": 0.95, "centre's_neighbours": [{"atoms": "Si2–Ge3", "group": "Ge(Si)(Si)(Si), which leaves", "length_ang": 2.443, "bond_order": 0.83, "charge": -0.35}, {"atoms": "Si2–O1", "group": "OH", "length_ang": 1.802, "bond_order": 0.52, "charge": -0.88, "hydrogen_bonds_accepted": 1, "angle_from_the_leaving_atom": 93}, {"atoms": "Si2–O7", "group": "O(O)", "length_ang": 1.867, "bond_order": 0.46, "charge": -0.54, "hydrogen_bonds_accepted": 1, "angle_from_the_leaving_atom": 82}, {"atoms": "Si2–H13", "group": "H", "length_ang": 1.493, "bond_order": 0.88, "charge": -0.2, "angle_from_the_leaving_atom": 131}, {"atoms": "Si2–H14", "group": "H", "length_ang": 1.488, "bond_order": 0.9, "charge": -0.19, "angle_from_the_leaving_atom": 113}], "other_changing_bonds": [{"atoms": "O1–H27", "length_ang": 1.547, "bond_order": 0.18}, {"atoms": "O9–H27", "length_ang": 1.026, "bond_order": 0.66}, {"atoms": "O9–H31", "length_ang": 1.269, "bond_order": 0.37}, {"atoms": "O11–H31", "length_ang": 1.158, "bond_order": 0.47}], "other_imaginary_modes_counted_as_real_per_cm": ["14i"]}, {"point": "intermediate 2", "what": "an adduct", "molecules": "GeSi₄H₁₄O₃ + 3 H₂O", "free_energy_at_25_C_kJ_per_mol": {"ωB97M-V": 34.7, "PBE0-D3(BJ)": 39.5, "r²SCAN-D4": 35.4, "LC-ωPBE-D3(BJ)": 39.1, "ωB97M-V in C-PCM": 37.3}, "energy_without_thermal_terms_by_ωB97M-V_kJ_per_mol": -24.2, "centre": "Si2", "centre's_charge": 0.87, "centre's_neighbours": [{"atoms": "Si2–Ge3", "group": "Ge(Si)(Si)(Si), which leaves", "length_ang": 2.397, "bond_order": 0.93, "charge": -0.32}, {"atoms": "Si2–O1", "group": "OH₂", "length_ang": 2.33, "bond_order": 0.2, "charge": -0.74, "hydrogen_bonds_accepted": 0, "angle_from_the_leaving_atom": 88}, {"atoms": "Si2–O7", "group": "O(O)", "length_ang": 1.758, "bond_order": 0.57, "charge": -0.54, "hydrogen_bonds_accepted": 1, "angle_from_the_leaving_atom": 93}, {"atoms": "Si2–H13", "group": "H", "length_ang": 1.473, "bond_order": 0.92, "charge": -0.16, "angle_from_the_leaving_atom": 123}, {"atoms": "Si2–H14", "group": "H", "length_ang": 1.478, "bond_order": 0.92, "charge": -0.15, "angle_from_the_leaving_atom": 116}]}, {"point": "saddle 3", "what": "Between the two ends of its descents, Ge3–O7 forms, Si2–Ge3 breaks, O7–O8 breaks, H12 moves from O1 to O10 and H28 moves from O10 to O8.", "unstable_mode_per_cm": "436i", "that_mode_mostly_changes": ["O7–O8", "Ge3–O7"], "free_energy_at_25_C_kJ_per_mol": {"ωB97M-V": 93.6, "PBE0-D3(BJ)": 77.9, "r²SCAN-D4": 44.7, "LC-ωPBE-D3(BJ)": 117.1, "ωB97M-V in C-PCM": 91.7}, "energy_without_thermal_terms_by_ωB97M-V_kJ_per_mol": 36.3, "centre": "Si2", "centre's_charge": 1.07, "centre's_neighbours": [{"atoms": "Si2–Ge3", "group": "Ge(Si)(Si)(Si), which leaves", "length_ang": 2.554, "bond_order": 0.6, "charge": -0.31}, {"atoms": "Si2–O1", "group": "OH₂", "length_ang": 1.843, "bond_order": 0.45, "charge": -0.71, "hydrogen_bonds_accepted": 0, "angle_from_the_leaving_atom": 169}, {"atoms": "Si2–O7", "group": "O(O)", "length_ang": 1.698, "bond_order": 0.69, "charge": -0.58, "hydrogen_bonds_accepted": 0, "angle_from_the_leaving_atom": 72}, {"atoms": "Si2–H13", "group": "H", "length_ang": 1.486, "bond_order": 0.86, "charge": -0.2, "angle_from_the_leaving_atom": 92}, {"atoms": "Si2–H14", "group": "H", "length_ang": 1.482, "bond_order": 0.87, "charge": -0.19, "angle_from_the_leaving_atom": 97}], "other_changing_bonds": [{"atoms": "Ge3–O7", "length_ang": 2.604, "bond_order": 0.14}, {"atoms": "O7–O8", "length_ang": 1.643, "bond_order": 0.79}], "other_imaginary_modes_counted_as_real_per_cm": ["24i"]}, {"point": "the products' complex", "molecules": "GeSi₄H₁₂O₂ + 4 H₂O", "free_energy_at_25_C_kJ_per_mol": {"ωB97M-V": -414.6, "PBE0-D3(BJ)": -398.5, "r²SCAN-D4": -409.8, "LC-ωPBE-D3(BJ)": -407.1, "ωB97M-V in C-PCM": -413.6}, "energy_without_thermal_terms_by_ωB97M-V_kJ_per_mol": -479.6, "centre": "Si2", "centre's_charge": 1.36, "centre's_neighbours": [{"atoms": "Si2–Ge3", "group": "Ge(O)(Si)(Si)(Si), which leaves", "length_ang": 3.212, "bond_order": 0, "charge": 0.3}, {"atoms": "Si2–O1", "group": "OH", "length_ang": 1.646, "bond_order": 0.77, "charge": -0.91, "hydrogen_bonds_accepted": 1}, {"atoms": "Si2–O8", "group": "O(Ge)", "length_ang": 1.642, "bond_order": 0.76, "charge": -0.96, "hydrogen_bonds_accepted": 1}, {"atoms": "Si2–H13", "group": "H", "length_ang": 1.483, "bond_order": 0.86, "charge": -0.21}, {"atoms": "Si2–H14", "group": "H", "length_ang": 1.478, "bond_order": 0.88, "charge": -0.19}]}], "barrier": {"at_25_C_kJ_per_mol": {"ωB97M-V": 93.6, "PBE0-D3(BJ)": 77.9, "r²SCAN-D4": 59.2, "LC-ωPBE-D3(BJ)": 117.1, "ωB97M-V in C-PCM": 91.7}, "range_over_the_methods_kJ_per_mol": 57.9, "that_range_as_percent_of_ωB97M-V's_barrier": 62, "by_ωB97M-V_it_runs": "from the separate reactants to saddle 3", "its_parts_by_ωB97M-V_kJ_per_mol": {"energy_in_a_vacuum": 1.8, "the_continuum": 34.4, "zero_point_energy": 2.2, "thermal_enthalpy": -1.0, "minus_T_times_entropy": 56.1}, "the_same_rise_by_the_structures'_B3LYP-D4_kJ_per_mol": 77.7}, "rates": [{"celsius": 25, "barrier_by_ωB97M-V_kJ_per_mol": 93.6, "log10_of_the_rate_per_second_with_1_mol_per_L_of_etchant": {"ωB97M-V": -3.6, "PBE0-D3(BJ)": -0.9, "r²SCAN-D4": 2.4, "LC-ωPBE-D3(BJ)": -7.7, "ωB97M-V in C-PCM": -3.3}, "log10_of_the_dilute_rate_constant_from_the_separate_reactants_by_ωB97M-V_L_per_mol_s": -3.6}, {"celsius": 80, "barrier_by_ωB97M-V_kJ_per_mol": 104.3, "log10_of_the_rate_per_second_with_1_mol_per_L_of_etchant": {"ωB97M-V": -2.6, "PBE0-D3(BJ)": -0.2, "r²SCAN-D4": 2.4, "LC-ωPBE-D3(BJ)": -6.0, "ωB97M-V in C-PCM": -2.3}}], "another_path": {"mechanism": "oxidation in several steps", "points": ["the reactants' complex", {"point": "saddle 4", "what": "Between the two ends of its descents, Si2–O7 forms, H27 moves from O9 to O1, H29 moves from O7 to O11 and H31 moves from O11 to O9.", "unstable_mode_per_cm": "605i", "that_mode_mostly_changes": ["O11–H31", "O9–H31"], "free_energy_at_25_C_kJ_per_mol": {"ωB97M-V": 82.8, "PBE0-D3(BJ)": 76.1, "r²SCAN-D4": 61.0, "LC-ωPBE-D3(BJ)": 86.2, "ωB97M-V in C-PCM": 89.4}, "energy_without_thermal_terms_by_ωB97M-V_kJ_per_mol": 29.4, "centre": "Si2", "centre's_charge": 1.01, "centre's_neighbours": [{"atoms": "Si2–Ge3", "group": "Ge(Si)(Si)(Si), which leaves", "length_ang": 2.437, "bond_order": 0.81, "charge": -0.36}, {"atoms": "Si2–O1", "group": "OH", "length_ang": 1.713, "bond_order": 0.66, "charge": -0.86, "hydrogen_bonds_accepted": 1, "angle_from_the_leaving_atom": 121}, {"atoms": "Si2–O7", "group": "O(O)", "length_ang": 1.871, "bond_order": 0.41, "charge": -0.53, "hydrogen_bonds_accepted": 1, "angle_from_the_leaving_atom": 83}, {"atoms": "Si2–H13", "group": "H", "length_ang": 1.543, "bond_order": 0.77, "charge": -0.28, "angle_from_the_leaving_atom": 90}, {"atoms": "Si2–H14", "group": "H", "length_ang": 1.496, "bond_order": 0.87, "charge": -0.21, "angle_from_the_leaving_atom": 121}], "other_changing_bonds": [{"atoms": "O1–H27", "length_ang": 1.535, "bond_order": 0.18}, {"atoms": "O7–H29", "length_ang": 1.546, "bond_order": 0.18}, {"atoms": "O9–H27", "length_ang": 1.029, "bond_order": 0.65}, {"atoms": "O9–H31", "length_ang": 1.204, "bond_order": 0.42}, {"atoms": "O11–H29", "length_ang": 1.027, "bond_order": 0.66}, {"atoms": "O11–H31", "length_ang": 1.213, "bond_order": 0.41}]}, "intermediate 2", "saddle 3", "the products' complex"], "barrier_at_25_C_kJ_per_mol": {"ωB97M-V": 93.6, "PBE0-D3(BJ)": 77.9, "r²SCAN-D4": 61.0, "LC-ωPBE-D3(BJ)": 117.1, "ωB97M-V in C-PCM": 91.7}}, "net_reaction": {"about": "That bond's reaction with the neutral reagent, between separate molecules in the continuum with no explicit water, each at 1 mol/L but for water, which is pure. The path's own products may differ from these, as by taking up water. Against eight measured equilibria, ωB97M-V's net reactions are 28 kJ/mol (109%) too favourable for the four in which HF replaces a borate's OH, and 6 (47%) off on average for the rest.", "smiles": "OO + O[SiH2][Ge]([SiH3])([SiH3])[SiH3] >> O + O[SiH2][O][Ge]([SiH3])([SiH3])[SiH3]", "free_energy_at_25_C_kJ_per_mol": {"ωB97M-V": -432.9, "PBE0-D3(BJ)": -410.6, "r²SCAN-D4": -422.9, "LC-ωPBE-D3(BJ)": -424.0, "CCSD(T)": -437.4, "ωB97M-V in C-PCM": -432.6}, "energy_without_thermal_terms_by_ωB97M-V_kJ_per_mol": -448.3}, "other_saddles_or_held_points": {"about": "These are the structures' own B3LYP-D4 energies, with no thermal terms, above the reactants' complex. None is on the paths above.", "list": [{"between": ["the products' complex", "intermediate 1"], "is_a_saddle": true, "energy_kJ_per_mol": 67.1, "changing_bonds_ang": ["Si–Ge 2.54", "Ge–O 2.63", "O–O 1.64", "O–H 1.02", "O–H 1.56"]}, {"between": ["the products' complex", "an intermediate with the bond broken and a new group on the centre"], "is_a_saddle": true, "energy_kJ_per_mol": 73.6, "changing_bonds_ang": ["Ge–O 2.82", "O–O 1.55"]}]}, "starts_in_the_search": 7726, "series": ["SiH₂(OH) bound to a larger piece of Si or SiGe, in which what changes is the group that leaves", "SiH₂(OH)–Ge(SiH₃)₃ with each etchant"], "structures_ang": {"the separate cluster": ["O 2.406 -1.253 -1.678", "Si 2.153 0.007 -0.616", "Ge -0.128 0.139 0.089", "Si -1.524 0.631 -1.789", "Si -0.368 1.852 1.740", "Si -0.785 -1.957 1.033", "H 2.176 -2.151 -1.392", "H 2.548 1.218 -1.373", "H 3.037 -0.130 0.574", "H -1.398 -0.433 -2.819", "H -2.948 0.719 -1.373", "H -1.128 1.928 -2.399", "H 0.483 1.553 2.922", "H -1.783 1.941 2.185", "H 0.037 3.171 1.186", "H -0.593 -3.051 0.045", "H 0.032 -2.262 2.237", "H -2.217 -1.924 1.429"], "the reactants' complex": ["O -1.515 1.382 0.445", "Si -2.275 0.121 -0.324", "Ge -0.728 -1.566 -1.018", "Si 1.095 -0.532 -2.168", "Si 0.075 -2.822 0.851", "Si -1.832 -3.067 -2.520", "O 1.957 3.191 1.243", "O 1.092 3.542 2.342", "O 0.016 1.010 2.587", "O 0.153 3.226 -0.715", "O 2.541 0.514 1.765", "H -0.980 1.190 1.265", "H -3.313 -0.479 0.559", "H -2.939 0.719 -1.507", "H 1.953 -1.555 -2.821", "H 0.584 0.394 -3.213", "H 1.935 0.250 -1.223", "H 0.823 -1.955 1.795", "H -1.069 -3.436 1.577", "H 0.977 -3.910 0.391", "H -0.900 -4.141 -2.953", "H -3.004 -3.699 -1.860", "H -2.306 -2.339 -3.726", "H 1.335 3.224 0.455", "H 0.650 2.680 2.556", "H 0.885 0.593 2.356", "H -0.305 0.569 3.388", "H 0.483 2.888 -1.562", "H -0.484 2.544 -0.390", "H 2.616 0.012 0.940", "H 2.480 1.456 1.485"], "saddle 1": ["O -1.958 0.015 2.073", "Si -0.619 1.050 1.788", "Ge 0.520 1.253 -0.335", "Si 0.734 3.613 -0.696", "Si -0.920 0.514 -2.096", "Si 2.732 0.373 -0.548", "O 0.419 -0.625 1.986", "O 0.115 -1.324 3.227", "O -2.501 -2.224 0.591", "O 0.099 -2.478 0.453", "O 1.093 -2.238 -1.998", "H -2.791 0.500 2.178", "H -1.495 2.281 1.538", "H 0.112 1.545 2.987", "H -0.597 4.252 -0.879", "H 1.399 4.272 0.461", "H 1.547 3.909 -1.908", "H -2.070 1.453 -2.203", "H -0.223 0.506 -3.410", "H -1.476 -0.841 -1.852", "H 3.664 1.227 0.243", "H 3.194 0.407 -1.962", "H 2.866 -1.017 -0.045", "H 0.296 -1.568 1.121", "H -0.864 -1.296 3.231", "H -2.890 -1.940 -0.252", "H -0.907 -2.497 0.384", "H 0.471 -2.356 -0.470", "H 0.505 -2.658 -2.646", "H 1.931 -2.719 -2.075", "H -2.384 -1.391 1.113"], "intermediate 1": ["O -1.983 -0.020 2.093", "Si -0.641 1.023 1.798", "Ge 0.530 1.259 -0.317", "Si 0.751 3.617 -0.677", "Si -0.901 0.539 -2.094", "Si 2.738 0.375 -0.560", "O 0.410 -0.540 1.995", "O 0.139 -1.252 3.247", "O -2.449 -2.234 0.579", "O 0.100 -2.484 0.451", "O 1.054 -2.267 -1.970", "H -2.820 0.460 2.180", "H -1.556 2.213 1.465", "H 0.012 1.614 3.003", "H -0.580 4.279 -0.752", "H 1.512 4.261 0.429", "H 1.471 3.917 -1.945", "H -2.039 1.492 -2.224", "H -0.193 0.511 -3.403", "H -1.482 -0.807 -1.854", "H 3.681 1.213 0.233", "H 3.197 0.415 -1.976", "H 2.869 -1.021 -0.072", "H 0.306 -1.631 1.038", "H -0.840 -1.284 3.242", "H -2.822 -1.950 -0.270", "H -0.922 -2.490 0.398", "H 0.472 -2.373 -0.485", "H 0.459 -2.685 -2.613", "H 1.894 -2.744 -2.057", "H -2.366 -1.404 1.117"], "saddle 2": ["O -2.185 0.652 0.985", "Si -0.525 0.378 1.633", "Ge 0.546 1.145 -0.425", "Si 0.159 3.509 -0.524", "Si -0.400 0.307 -2.454", "Si 2.918 0.913 -0.604", "O 1.217 -0.152 2.046", "O 1.304 -0.630 3.428", "O -2.912 -1.476 -0.259", "O 1.228 -2.479 0.617", "O -1.052 -3.015 -0.490", "H -2.365 1.492 0.536", "H -0.984 -0.981 2.043", "H -0.568 1.417 2.698", "H -1.293 3.813 -0.381", "H 0.873 4.210 0.577", "H 0.618 4.102 -1.811", "H -1.869 0.531 -2.504", "H 0.201 0.996 -3.629", "H -0.155 -1.151 -2.619", "H 3.613 1.603 0.515", "H 3.418 1.510 -1.875", "H 3.333 -0.516 -0.594", "H 1.313 -1.617 1.104", "H 0.875 -1.505 3.391", "H -3.604 -1.902 0.273", "H -2.670 -0.602 0.219", "H 1.928 -2.461 -0.055", "H -0.870 -3.096 -1.442", "H -0.173 -2.739 -0.047", "H -1.917 -2.257 -0.353"], "intermediate 2": ["O -2.345 0.854 1.072", "Si -0.184 0.215 1.664", "Ge 0.553 1.134 -0.424", "Si -0.076 3.442 -0.496", "Si -0.342 0.066 -2.363", "Si 2.941 1.051 -0.567", "O 1.414 -0.408 2.052", "O 1.370 -1.062 3.357", "O -3.204 -1.328 -0.245", "O 1.465 -2.635 0.322", "O -1.207 -3.207 -0.168", "H -2.518 1.665 0.569", "H -0.967 -1.030 1.757", "H -0.418 1.184 2.754", "H 0.298 4.046 -1.802", "H -1.547 3.583 -0.319", "H 0.598 4.204 0.588", "H -1.817 0.223 -2.439", "H 0.255 0.699 -3.569", "H -0.011 -1.381 -2.383", "H 3.565 1.710 0.610", "H 3.398 1.762 -1.791", "H 3.427 -0.351 -0.641", "H 1.571 -1.874 0.933", "H 1.892 -0.449 3.905", "H -2.458 -1.980 -0.247", "H -2.713 0.105 0.527", "H 1.917 -2.361 -0.490", "H -1.198 -3.751 -0.970", "H -0.261 -2.965 -0.015", "H -3.397 -1.161 -1.180"], "saddle 3": ["O -2.548 0.357 0.445", "Si -1.072 -0.105 -0.558", "Ge 1.212 -0.672 -1.551", "Si 2.129 -2.832 -1.121", "Si 2.813 0.972 -0.888", "Si 0.941 -0.468 -3.929", "O -0.094 -0.687 0.702", "O -0.660 -0.768 2.241", "O -2.211 2.507 1.817", "O -3.240 -1.501 2.145", "O 0.275 1.833 2.729", "H -2.958 -0.339 1.053", "H -1.005 1.286 -1.075", "H -1.854 -1.060 -1.379", "H 3.312 -3.144 -1.971", "H 2.558 -2.948 0.300", "H 1.113 -3.892 -1.371", "H 4.148 0.804 -1.528", "H 3.017 0.934 0.587", "H 2.328 2.338 -1.232", "H 0.055 -1.542 -4.456", "H 0.318 0.839 -4.281", "H 2.235 -0.557 -4.662", "H -3.795 -1.190 2.876", "H -0.363 0.123 2.535", "H -2.458 1.223 0.985", "H -2.198 3.301 1.260", "H -2.305 -1.339 2.427", "H 1.030 1.986 2.139", "H 0.567 2.138 3.603", "H -1.289 2.401 2.157"], "the products' complex": ["O 2.389 1.339 0.168", "Si 0.953 1.957 -0.346", "Ge -1.617 0.099 -0.857", "Si -2.919 1.852 -1.859", "Si -0.475 -1.305 -2.442", "Si -2.825 -1.143 0.805", "O 0.246 -0.292 2.533", "O -0.295 0.990 0.104", "O 2.976 -1.170 -0.422", "O 1.174 -2.467 1.149", "O 2.708 0.974 2.913", "H 2.631 0.405 -0.112", "H 0.936 2.096 -1.823", "H 0.832 3.272 0.319", "H -3.977 1.257 -2.715", "H -3.547 2.675 -0.794", "H -2.037 2.715 -2.686", "H 0.689 -0.576 -3.005", "H -1.416 -1.661 -3.535", "H -0.003 -2.545 -1.776", "H -3.171 -0.257 1.945", "H -4.070 -1.649 0.174", "H -2.016 -2.289 1.287", "H 1.085 0.134 2.823", "H -0.003 0.218 1.732", "H 2.854 -1.413 -1.352", "H 2.305 -1.699 0.085", "H 0.417 -2.826 0.662", "H 0.800 -1.721 1.686", "H 2.692 1.822 3.381", "H 2.684 1.209 1.957"], "saddle 4": ["O 1.735 -1.235 -0.538", "Si 1.435 0.450 -0.476", "Ge -0.825 1.304 -0.158", "Si -1.249 2.876 -1.911", "Si -1.478 2.337 1.895", "Si -2.316 -0.513 -0.605", "O 1.434 0.362 1.393", "O 2.722 -0.093 1.935", "O 0.552 -2.945 0.958", "O 1.767 -2.332 -3.063", "O -0.059 -1.317 2.623", "H 1.753 -1.595 -1.457", "H 1.242 0.542 -2.004", "H 2.623 1.357 -0.415", "H -1.166 2.226 -3.248", "H -2.604 3.483 -1.793", "H -0.260 3.990 -1.893", "H -0.526 3.426 2.252", "H -2.835 2.947 1.807", "H -1.497 1.367 3.022", "H -3.706 -0.060 -0.886", "H -2.377 -1.464 0.538", "H -1.845 -1.273 -1.796", "H 1.451 -1.668 -3.697", "H 3.080 0.733 2.305", "H -0.230 -3.276 0.485", "H 1.033 -2.297 0.321", "H 1.119 -3.051 -3.125", "H 0.489 -0.559 2.200", "H 0.340 -1.510 3.487", "H 0.195 -2.212 1.844"]}, "run_times": ["search by a learned potential (OrbMol-v2) plus a model of solvation (31 atoms): 889 s on 32 vCPUs (AMD EPYC).", "convergence of saddles, with the descents to their ends, by B3LYP-D4 in C-PCM water, in PySCF, 7 runs (31 atoms): 733 to 1,258 s each on 16 vCPUs (AMD EPYC).", "relaxation of the lowest candidates by B3LYP-D4 in C-PCM water, in PySCF, 5 runs (31 atoms): 64 to 713 s each on 16 vCPUs (AMD EPYC).", "vibrations by B3LYP-D4 in C-PCM water, in PySCF, 8 runs (31 atoms): 718 to 1,213 s each on 32 vCPUs (AMD EPYC).", "search by a learned potential (OrbMol-v2) plus a model of solvation, 3 runs (13 to 19 atoms): 121 to 189 s each on 16 vCPUs (AMD EPYC, Intel Xeon).", "relaxation of the lowest candidates by B3LYP-D4 in C-PCM water, in PySCF, 2 runs (18 to 19 atoms): 195 to 620 s each on 8 vCPUs (AMD EPYC).", "vibrations by B3LYP-D4 in C-PCM water, in PySCF, 2 runs (18 to 19 atoms): 264 to 355 s each on 16 vCPUs (AMD EPYC, Intel Xeon).", "relaxation of the lowest candidates by B3LYP-D4 in C-PCM water, in PySCF, 3 runs (3 to 13 atoms): 17 to 130 s each on 4 vCPUs (AMD EPYC).", "vibrations by B3LYP-D4 in C-PCM water, in PySCF, 3 runs (3 to 13 atoms): 7 to 184 s each on 4 vCPUs (AMD EPYC, Intel Xeon).", "search by a learned potential (OrbMol-v2) plus a model of solvation, 2 runs (3 to 4 atoms): 10 to 60 s each on 4 vCPUs (AMD EPYC).", "def2-TZVPD single points in PySCF, in four functionals in SMD water, and in ωB97M-V also in C-PCM and a vacuum, 8 runs (31 atoms): 665 to 1,127 s each on 8 vCPUs (AMD EPYC).", "def2-TZVPD single points in PySCF, in four functionals in SMD water, and in ωB97M-V also in C-PCM and a vacuum, 5 runs (3 to 19 atoms): 18 to 364 s each on 4 vCPUs (AMD EPYC, Intel Xeon)."]}